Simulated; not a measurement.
{"formula": "CuGaI3Cl", "space_group": "P1", "property": "effective masses", "method": {"name": "r²SCAN+rVV10 without spin–orbit coupling or phonons, as the bare bands' conductivity masses, averaged over each edge's carriers at 300 K", "program": "The DFT code and BoltzTraP2 26.3.1", "known_error": "In our tests against HSE06 with spin–orbit coupling, r²SCAN's mean masses were 8% off for the electrons of 12 semiconductors and 13% off for the holes of nine, which were mostly too light."}, "notes": ["A carrier's mass is the harmonic mean over directions.", "The distance to the next band is the least at one k-point, among the states within 0.1 eV of the edge.", "Spin–orbit coupling on its heavy atoms can change the masses markedly.", "Coordinates of k are in the reciprocal axes of the conventional cell.", "The remaining notes are on the crystal's structure and ground state.", "r²SCAN binds monovalent Cu in halides too weakly against divalent Cu and the metal, by 0.3 to 0.5 eV for each Cu atom in our tests against measurement. So it makes the real CuCl, CuBr and CuI unstable, and halides with less Cu too stable.", "r²SCAN+rVV10 puts Cu's and Ag's filled d levels too high, so such a compound's gap is typically 1 to 2 eV too narrow, and can close."], "caution": "Some of these results are doubtful; see the notes after them.", "structure": {"cell": {"a": 5.875, "b": 6.075, "c": 6.917, "alpha": 64.12, "beta": 65.94, "gamma": 89.56}, "sites": [["Cu", "1a", 0, 0, 0], ["Ga", "1a", 0.7654, 0.2469, 0.5137], ["I", "1a", 0.1458, 0.1389, 0.2426], ["I", "1a", 0.3926, 0.8694, 0.7634], ["I", "1a", 0.6235, 0.6208, 0.2643], ["Cl", "1a", 0.8738, 0.3303, 0.753]], "relaxed_in": "r²SCAN+rVV10", "starting_structure": "a calculated one from the Open Quantum Materials Database"}, "values": {"electron_mass_mₑ": 0.97, "electron_masses_by_direction_mₑ": {"at 2° from [1−10]": 0.57, "at 4° from [110]": 1.3, "at 3° from the normal to the ab plane": 1.7}, "electron_density_of_states_mass_mₑ": 1.1, "effective_density_of_conduction_states_at_300_K_per_cm3": 3e+19, "conduction_bottom_at": "zone-boundary point k = (0.5, 0.5, 0.5)", "distance_to_the_next_conduction_band_eV": 1.43, "hole_mass_mₑ": 2.9, "hole_masses_by_direction_mₑ": {"at 9° from [111]": 1.7, "at 15° from [11−1]": 3.4, "at 14° from [1−10]": 5.8}, "hole_density_of_states_mass_mₑ": 4.9, "effective_density_of_valence_states_at_300_K_per_cm3": 2.7e+20, "valence_top_at": "Γ", "distance_to_the_next_valence_band_eV": 0.01}, "ground_state": {"method": "r²SCAN+rVV10", "program": "dft", "energy_above_hull_meV_per_atom": 14, "magnetic_order": "none"}, "notes_on_the_results": {"notes": ["HSE06 puts the valence top at zone-boundary point k = (0.5, 0.5, 0.5), so the holes' masses may differ from these."]}, "run_times": {"this_property": ["r²SCAN+rVV10 single point with band energies, 5 runs (6 atoms, 4×4×4 k-mesh): from 13 s (bands at 292 k-points) to 45 s (bands at 320 k-points) on 16 vCPUs (Intel Xeon), summing to 2.4 min.", "BoltzTraP2, band interpolation and Boltzmann transport (6 atoms, 4 bands, 676 irreducible k-points): 17 s on 4 vCPUs (AMD EPYC).", "Together these used 39 vCPU-minutes."]}}